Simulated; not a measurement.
{"material": "amorphous SiO₂/largely crystalline HfO₂ with an oxide layer of 75% V and 25% La", "family": "dipole layers between amorphous silica and largely crystalline hafnia", "design": {"dopant": "La", "codopant": "V", "share": 75}, "added_cations_1e14_per_cm2": {"La": 1.81, "V": 5.44}, "method": "Learned potentials made this structure. NEP89 quenched the two films, and PET-MAD relaxed them, and then, with every mass set to 25 u, melted the middle of the stack at 5000 K, held it at 3200 K for 4.5 ps, cooled it to 1400 K in 9 ps and then to 100 K, and relaxed it. r²SCAN at 500 eV (PAW, Γ point, dipole correction) then relaxed it for up to 12 steps, towards 0.12 eV/Å. Atoms tagged 0 stayed where the potentials put them, and those tagged 2 moved as one body. The undoped stacks' and crystalline oxides' values were calculated beforehand in the DFT code, with the same PAW files. A threshold shift is the vacuum step of a blank, which is the same stack with a layer of HfO₂, less this stack's.", "check_against_measurements": "This method missed its check: for six elements, differences between mean shifts were 0.32 V off, where 0.25 was allowed and predicting no change gives 0.44. That supports a large change's direction, and not its size. The other quantities are unchecked. No measured shift was compared for V.", "limits": "There is no silicon channel, gate metal or fixed charge, and the layer was put at the interface by hand. The potentials have no explicit long-range electrostatics. PET-MAD's energies favour large dipoles more than r²SCAN's do, so it probably exaggerates differences between layers. The slab's free faces can set its gap. The melt's height is fixed by an assumed volume for each oxide, which the added thickness mostly repeats.", "note": "This is one small glass. Its step scatters from glass to glass by 0.6 to 1.2 V, depending on the layer, so only the mean of many is a prediction. A state's shares are as the DFT code divides it among the atoms, and another division would give other shares.", "zero_of_the_shifts": "The blank only adds HfO₂ to HfO₂, which should shift nothing, yet its vacuum step lies 0.26 ± 0.05 V from that of the stack with no layer, for an unknown cause. So the zero of these shifts is unsure by about that much, and those from the blank were mostly more negative than the measured ones.", "threshold_shift_of_all_cells_V": {"mean": -0.343, "standard_error": 0.073, "cells": 127, "mean_from_the_stack_with_no_layer": -0.077}, "r2SCAN": {"vacuum_step_hafnia_less_silica_eV": -1.475, "slab_gap_eV": 2.533, "highest_filled_state_shares": {"O": 0.95, "Si": 0.0, "Hf": 0.05, "V": 0.0, "La": 0.0}, "lowest_empty_state_shares": {"O": 0.24, "Si": 0.02, "Hf": 0.0, "V": 0.74, "La": 0.0}, "threshold_shift_V": 0.136, "largest_force_left_eV_per_angstrom": 1.071, "dopants": {"La": {"effective_coordination_number": 4.81, "oxygen_bond_angstrom": 2.396, "share_of_its_oxygens_on_Si": 0.36, "share_of_its_oxygens_on_Hf": 0.45}, "V": {"effective_coordination_number": 3.6, "oxygen_bond_angstrom": 1.705, "share_of_its_oxygens_on_Si": 0.14, "share_of_its_oxygens_on_Hf": 0.64}}, "Si_O_Si_bridges": 44, "oxygens_on_one_Si": 8, "O_O_bonds": 0}, "structure_from_the_learned_potentials": {"cell_angstrom": [10.5, 10.5, 30.0], "elements": "O Si O O O O Si O O O Si O O O Si O O Si O Si O Si O O O Si O Si Si O Si Si O O O O Si O O O O O Si O O O O O Si Si Si Si O O O O O O O O Si O O Si Si Si O O Si O Si O Hf O O O Hf Hf Hf O O O Hf Hf O O O Hf Hf O O Hf O O O O Hf O O Hf Hf Hf O O O O O O Hf O Hf O O O O O Hf O Hf Hf O Hf O Hf O O O O O O Hf O Hf O O O O O Hf Hf O O O O O O O O V O O O V V O V La V O O O V O O O La O O O O", "tags": "10101111011001011011101010001011110111000010000100101010010000010110110022222221112212211212111112211222112221112121212121212121221122121211121111111111111111111111111111", "positions_angstrom": [[7.092, 9.188, 20.825], [9.276, 6.598, 8.814], [1.227, 10.044, 9.926], [2.996, 5.014, 5.097], [7.428, 4.313, 11.82], [7.225, 9.675, 10.295], [8.74, 5.195, 11.498], [0.655, 0.686, 12.221], [1.563, 6.036, 6.828], [8.621, 6.255, 10.254], [1.965, 1.652, 12.068], [9.256, 2.443, 7.382], [2.486, 1.594, 8.822], [7.533, 8.538, 12.852], [8.118, 1.306, 7.271], [9.428, 0.747, 10.124], [3.377, 6.763, 11.458], [5.619, 5.34, 8.368], [3.104, 0.775, 11.262], [2.659, 0.284, 9.763], [9.762, 9.021, 11.372], [3.418, 9.474, 7.351], [2.169, 4.97, 12.998], [8.483, 7.932, 8.296], [6.65, 1.078, 14.203], [4.455, 5.193, 5.8], [5.246, 6.572, 5.438], [1.819, 4.564, 6.165], [6.231, 1.248, 12.625], [4.248, 5.209, 7.458], [2.298, 3.833, 14.134], [0.754, 3.926, 10.253], [0.88, 7.156, 12.279], [9.823, 4.094, 11.011], [0.328, 7.123, 8.761], [5.689, 7.736, 11.187], [0.021, 10.373, 10.949], [1.547, 5.311, 10.453], [0.644, 3.569, 8.669], [4.739, 2.2, 7.514], [10.146, 8.079, 6.387], [4.772, 8.794, 6.776], [6.608, 8.99, 11.622], [6.522, 4.073, 7.849], [7.016, 1.912, 6.237], [3.622, 9.763, 8.954], [6.17, 6.789, 7.896], [7.331, 1.469, 11.456], [5.922, 2.996, 6.758], [5.887, 7.631, 6.523], [7.812, 0.681, 10.117], [8.675, 8.676, 6.87], [2.453, 2.347, 13.437], [8.685, 10.321, 6.919], [1.56, 2.801, 11.029], [0.257, 4.085, 6.062], [2.465, 3.141, 6.686], [5.254, 5.418, 12.581], [2.119, 8.528, 7.204], [7.323, 1.287, 8.685], [10.026, 3.853, 7.515], [3.101, 0.407, 6.618], [5.366, 3.873, 5.498], [4.912, 6.328, 11.261], [0.922, 7.451, 7.267], [6.214, 4.149, 12.876], [8.989, 6.124, 12.808], [9.201, 5.213, 7.915], [1.966, 6.064, 11.825], [5.265, 5.424, 9.944], [3.167, 1.871, 7.366], [7.318, 8.254, 6.033], [9.794, 2.417, 23.373], [8.439, 9.421, 24.834], [3.189, 5.917, 24.844], [8.439, 5.916, 24.835], [9.807, 5.916, 23.366], [7.138, 4.164, 24.473], [9.807, 9.418, 23.365], [9.714, 6.059, 21.271], [10.137, 7.729, 19.408], [6.682, 3.716, 19.722], [1.892, 7.666, 24.474], [7.144, 7.667, 24.465], [2.133, 6.202, 20.121], [8.381, 0.681, 22.883], [5.989, 2.419, 24.901], [10.423, 2.413, 19.4], [8.542, 7.751, 20.787], [3.131, 4.159, 22.892], [1.213, 3.857, 20.065], [1.884, 0.669, 24.481], [9.421, 2.178, 21.113], [1.994, 9.162, 20.53], [9.659, 9.479, 21.217], [10.068, 8.625, 14.013], [5.642, 9.539, 19.299], [0.737, 2.417, 24.903], [5.66, 4.164, 23.089], [7.665, 5.735, 15.745], [3.161, 4.333, 20.675], [4.555, 5.917, 23.371], [0.411, 4.164, 23.09], [5.999, 5.922, 24.893], [5.748, 2.482, 17.024], [1.367, 1.061, 19.831], [3.143, 7.669, 22.889], [5.659, 0.671, 23.089], [4.543, 2.418, 23.38], [4.621, 7.827, 19.231], [3.05, 0.53, 20.778], [4.342, 5.859, 21.291], [6.0, 9.415, 24.895], [7.325, 6.3, 19.924], [5.67, 7.668, 23.077], [7.488, 9.071, 18.383], [7.138, 0.67, 24.472], [9.569, 6.552, 15.4], [4.554, 9.419, 23.373], [0.563, 9.603, 19.15], [3.18, 2.42, 24.861], [3.414, 7.649, 20.746], [8.382, 4.158, 22.884], [5.273, 2.37, 18.949], [0.748, 5.92, 24.897], [9.487, 0.477, 19.06], [3.188, 9.42, 24.845], [4.018, 2.433, 21.073], [0.411, 0.671, 23.09], [3.13, 0.681, 22.894], [7.203, 2.317, 15.695], [3.473, 9.782, 15.215], [1.886, 4.164, 24.48], [8.431, 2.419, 24.852], [5.085, 9.479, 17.196], [0.422, 7.668, 23.08], [4.0, 4.01, 18.885], [8.394, 7.669, 22.88], [8.26, 0.495, 20.774], [0.269, 5.719, 19.631], [6.637, 1.02, 19.718], [0.747, 9.414, 24.896], [8.512, 6.545, 17.571], [8.616, 3.863, 16.223], [4.199, 0.617, 19.124], [3.422, 4.171, 15.208], [3.286, 7.485, 16.473], [5.63, 10.22, 12.328], [7.539, 4.928, 18.975], [6.618, 5.047, 17.441], [0.214, 2.442, 17.34], [9.384, 1.822, 14.971], [3.396, 9.155, 16.745], [10.122, 2.994, 15.842], [4.431, 9.514, 21.223], [9.967, 7.12, 16.935], [5.81, 8.986, 14.715], [9.759, 7.845, 12.694], [0.676, 6.118, 17.564], [10.06, 8.976, 17.194], [7.915, 0.888, 16.912], [8.384, 9.76, 17.132], [7.852, 8.99, 15.781], [9.244, 4.314, 19.041], [2.051, 9.624, 17.785], [4.277, 5.469, 16.809], [6.053, 6.742, 15.405], [0.828, 3.809, 14.905], [5.468, 2.706, 12.629], [6.792, 4.136, 14.438]]}, "structure_after_r2SCAN": {"cell_angstrom": [10.5, 10.5, 30.0], "elements": "O Si O O O O Si O O O Si O O O Si O O Si O Si O Si O O O Si O Si Si O Si Si O O O O Si O O O O O Si O O O O O Si Si Si Si O O O O O O O O Si O O Si Si Si O O Si O Si O Hf O O O Hf Hf Hf O O O Hf Hf O O O Hf Hf O O Hf O O O O Hf O O Hf Hf Hf O O O O O O Hf O Hf O O O O O Hf O Hf Hf O Hf O Hf O O O O O O Hf O Hf O O O O O Hf Hf O O O O O O O O V O O O V V O V La V O O O V O O O La O O O O", "tags": "10101111011001011011101010001011110111000010000100101010010000010110110022222221112212211212111112211222112221112121212121212121221122121211121111111111111111111111111111", "positions_angstrom": [[7.426, 8.797, 20.347], [9.276, 6.598, 8.814], [1.233, 10.008, 9.784], [2.996, 5.014, 5.097], [7.339, 4.229, 11.595], [7.214, 9.631, 10.225], [8.679, 5.113, 11.474], [0.684, 0.475, 12.154], [1.563, 6.036, 6.828], [8.672, 6.261, 10.296], [1.95, 1.504, 12.038], [9.256, 2.443, 7.382], [2.486, 1.594, 8.822], [7.755, 8.408, 12.655], [8.118, 1.306, 7.271], [9.443, 0.646, 10.059], [3.335, 6.769, 11.464], [5.619, 5.34, 8.368], [3.114, 0.69, 11.22], [2.653, 0.269, 9.725], [9.865, 8.831, 11.143], [3.418, 9.474, 7.351], [2.297, 4.818, 12.914], [8.483, 7.932, 8.296], [6.854, 1.153, 14.171], [4.455, 5.193, 5.8], [5.246, 6.572, 5.438], [1.819, 4.564, 6.165], [6.348, 1.196, 12.628], [4.248, 5.209, 7.458], [2.572, 3.672, 14.014], [0.754, 3.853, 10.258], [0.731, 6.852, 12.238], [9.836, 4.084, 11.026], [0.328, 7.123, 8.761], [5.693, 7.693, 11.254], [0.051, 10.259, 10.836], [1.655, 5.175, 10.41], [0.644, 3.569, 8.669], [4.739, 2.2, 7.514], [10.146, 8.079, 6.387], [4.772, 8.794, 6.776], [6.681, 8.919, 11.564], [6.522, 4.073, 7.849], [7.016, 1.912, 6.237], [3.622, 9.763, 8.954], [6.17, 6.789, 7.896], [7.433, 1.395, 11.446], [5.922, 2.996, 6.758], [5.887, 7.631, 6.523], [7.834, 0.632, 10.081], [8.675, 8.676, 6.87], [2.558, 2.169, 13.357], [8.685, 10.321, 6.919], [1.434, 2.648, 11.039], [0.257, 4.085, 6.062], [2.465, 3.141, 6.686], [5.215, 5.327, 12.512], [2.119, 8.528, 7.204], [7.323, 1.287, 8.685], [10.026, 3.853, 7.515], [3.101, 0.407, 6.618], [5.366, 3.873, 5.498], [4.864, 6.307, 11.256], [0.922, 7.451, 7.267], [6.171, 4.037, 12.709], [8.801, 5.9, 12.91], [9.201, 5.213, 7.915], [1.98, 5.937, 11.8], [5.222, 5.438, 9.924], [3.167, 1.871, 7.366], [7.318, 8.254, 6.033], [10.09, 2.064, 23.1], [8.735, 9.068, 24.561], [3.484, 5.564, 24.57], [8.734, 5.563, 24.562], [10.102, 5.563, 23.093], [7.433, 3.811, 24.199], [10.102, 9.065, 23.092], [10.027, 5.7, 20.972], [10.328, 7.411, 19.087], [7.017, 3.41, 19.335], [2.188, 7.314, 24.2], [7.439, 7.314, 24.192], [2.42, 5.892, 19.857], [8.676, 0.328, 22.61], [6.285, 2.066, 24.628], [10.731, 2.1, 19.155], [8.831, 7.358, 20.511], [3.426, 3.806, 22.619], [1.49, 3.557, 19.802], [2.18, 0.316, 24.207], [9.682, 1.838, 20.853], [2.287, 8.802, 20.24], [9.938, 9.121, 20.949], [10.245, 8.777, 13.7], [5.897, 9.243, 18.972], [1.032, 2.064, 24.63], [5.955, 3.812, 22.815], [8.2, 5.561, 15.047], [3.406, 4.038, 20.431], [4.85, 5.564, 23.098], [0.706, 3.812, 22.817], [6.294, 5.569, 24.62], [5.71, 2.173, 16.885], [1.61, 0.703, 19.618], [3.439, 7.316, 22.616], [5.954, 0.318, 22.816], [4.838, 2.065, 23.107], [4.966, 7.485, 18.978], [3.303, 0.148, 20.519], [4.633, 5.529, 21.032], [6.296, 9.063, 24.622], [7.69, 5.995, 19.407], [5.965, 7.316, 22.804], [7.631, 9.174, 17.791], [7.433, 0.317, 24.199], [10.048, 6.622, 15.04], [4.85, 9.066, 23.1], [0.794, 9.282, 18.908], [3.476, 2.067, 24.588], [3.734, 7.311, 20.467], [8.677, 3.805, 22.611], [5.464, 2.062, 18.848], [1.043, 5.568, 24.624], [9.715, 0.165, 18.786], [3.484, 9.067, 24.572], [4.283, 2.099, 20.79], [0.706, 0.318, 22.816], [3.425, 0.328, 22.621], [7.236, 2.441, 15.698], [3.655, 9.176, 14.92], [2.181, 3.811, 24.206], [8.726, 2.066, 24.579], [5.21, 9.126, 16.933], [0.717, 7.315, 22.807], [4.297, 3.779, 18.687], [8.69, 7.316, 22.606], [8.536, 0.162, 20.506], [0.581, 5.417, 19.302], [6.857, 0.726, 19.571], [1.042, 9.061, 24.623], [8.742, 6.265, 17.055], [9.047, 3.636, 15.499], [4.43, 0.269, 18.874], [3.867, 3.961, 14.878], [3.502, 6.982, 16.411], [5.812, 10.128, 12.391], [7.895, 4.561, 18.522], [7.132, 4.385, 16.894], [0.557, 2.116, 17.189], [10.282, 1.334, 14.671], [3.552, 8.668, 16.492], [10.542, 2.615, 15.605], [4.732, 9.169, 20.964], [10.222, 6.979, 16.674], [6.125, 8.867, 14.694], [9.739, 7.836, 12.582], [0.91, 5.926, 17.303], [10.269, 8.818, 16.974], [8.374, 1.164, 16.712], [8.752, 9.939, 16.817], [8.301, 9.441, 15.325], [9.57, 4.0, 18.669], [2.261, 9.247, 17.524], [4.74, 5.082, 16.565], [6.617, 6.673, 15.194], [1.269, 3.687, 14.991], [5.461, 2.574, 12.493], [6.83, 4.042, 14.215]]}, "run_times": ["melt and quench of 2 cells with the learned potential PET-MAD, 64 runs (170 atoms): 3,049 to 9,246 s each on 4 vCPUs (AMD EPYC).", "r²SCAN relaxation, 128 runs (170 atoms): 120 to 1,245 s each on 16 vCPUs (AMD EPYC, Intel Xeon).", "HSE06 single point, 4 runs (170 atoms): 857 to 1,393 s each on 16 vCPUs (AMD EPYC, Intel Xeon)."]}